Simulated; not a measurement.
{"formula": "AuBi", "space_group": "P6_3/mmc", "property": "Bader charges", "method": {"name": "r²SCAN+rVV10, with Bader's analysis of the density", "program": "our DFT code", "known_error": "In our tests on over 100 crystals, our DFT code's and VASP's mean charges of an element differed by 0.01 e in the median, and by about 0.3 e at most, in perchlorates, where our DFT code's match a calculation with all the electrons."}, "notes": ["A Bader charge is not an oxidation state: in a salt it's usually smaller, and in an alloy it also counts how the atoms share the space.", "Our own script averages the atoms' charges, and gives any maximum of the density on a bond between two like atoms of a non-metal or metalloid to those atoms.", "Electrons between the atoms, as in an electride, count as an atom's unless the density has a maximum there.", "The values leave out spin–orbit coupling."], "structure": {"cell": {"a": 4.577, "c": 5.557}, "sites": [["Au", "2a", 0, 0, 0], ["Bi", "2c", "1/3", "2/3", 0.25]], "relaxed_in": "r²SCAN+rVV10", "starting_structure": "a calculated one from the Alexandria database"}, "values": {"mean_charges_e": {"Au": -0.53, "Bi": 0.53}, "mean_basin_volumes_Å3": {"Au": 23.5, "Bi": 26.9}}, "ground_state": {"method": "r²SCAN+rVV10", "program": "our DFT code", "energy_above_hull_meV_per_atom": 0, "magnetic_order": "none"}, "run_times": {"this_property": ["Our DFT code, r²SCAN+rVV10 single point with Bader charges (4 atoms, 2,700 k-points): 26 s on 4 vCPUs (AMD EPYC)."]}}